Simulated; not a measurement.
{"formula": "C13H11AgClN3", "space_group": "P-1", "property": "band gap", "method": {"name": "HSE06, without phonons or spin–orbit coupling, but for the values that name the coupling", "program": "dft", "known_error": ""}, "notes": ["Coordinates of k are in the reciprocal axes of the conventional cell."], "caution": "The crystal's structure or ground state is in some doubt; see the notes after the results.", "structure": {"cell": {"a": 7.319, "b": 8.739, "c": 9.908, "alpha": 80.03, "beta": 72.56, "gamma": 86.67}, "sites": [["Ag", "2i", 0.1154, 0.1346, 0.099], ["C", "2i", 0.0057, 0.7478, 0.4772], ["C", "2i", 0.0985, 0.2063, 0.2911], ["C", "2i", 0.1412, 0.7612, 0.3398], ["C", "2i", 0.1733, 0.3163, 0.4627], ["C", "2i", 0.2173, 0.8899, 0.5588], ["C", "2i", 0.2385, 0.6157, 0.9737], ["C", "2i", 0.2872, 0.3937, 0.5319], ["C", "2i", 0.3076, 0.8382, 0.3145], ["C", "2i", 0.3354, 0.7539, 0.9533], ["C", "2i", 0.3449, 0.9031, 0.4263], ["C", "2i", 0.3241, 0.5038, 0.8905], ["C", "2i", 0.4151, 0.323, 0.2219], ["C", "2i", 0.4981, 0.4657, 0.2098], ["N", "2i", 0.0471, 0.8134, 0.5848], ["N", "2i", 0.2319, 0.2853, 0.3229], ["N", "2i", 0.5059, 0.7853, 0.8568], ["H", "2i", 0.1066, 0.7126, 0.2573], ["H", "2i", 0.0996, 0.5969, 0.0533], ["H", "2i", 0.231, 0.3603, 0.6478], ["H", "2i", 0.2722, 0.8453, 0.0146], ["H", "2i", 0.2326, 0.9371, 0.6491], ["H", "2i", 0.2825, 0.5204, 0.5054], ["H", "2i", 0.2566, 0.3926, 0.9036], ["H", "2i", 0.4251, 0.5519, 0.2735], ["H", "2i", 0.4145, 0.8529, 0.2104], ["H", "2i", 0.4371, 0.3569, 0.5006], ["H", "2i", 0.4776, 0.9643, 0.4034], ["Cl", "2i", 0.1717, 0.1176, 0.8517]], "relaxed_in": "r²SCAN+rVV10", "starting_structure": "a measured one from the Crystallography Open Database"}, "values": {"band_gap_eV": 3.16, "gap_type": "indirect", "valence_top_at": "zone-boundary point k = (0.5, 0, 0)", "conduction_bottom_at": "Γ", "least_direct_gap_eV": 3.22, "least_direct_gap_at": "zone-boundary point k = (0.5, 0, 0.5)", "band_gap_with_spin_orbit_eV": 3.16}, "ground_state": {"method": "r²SCAN+rVV10", "program": "dft", "energy_above_hull_meV_per_atom": 255, "band_gap_eV": 2.43, "magnetic_order": "none"}, "notes_on_the_results": {"notes": ["Spin–orbit coupling doesn't change the gap in r²SCAN on this structure, and so is taken not to change HSE06's.", "The remaining notes are on the crystal's structure and ground state.", "The crystal's relaxation moved far from the starting structure.", "Its volume ends 6% smaller than in the measured structure from which it began. The calculation leaves out thermal and zero-point expansion."]}, "run_times": {"this_property": ["HSE06 single point with band energies (58 atoms, 18 k-points, bands at 6 k-points): 28 s on 32 vCPUs (AMD EPYC).", "r²SCAN single point, 2 runs (58 atoms): 5 s (18 k-points) and 15 s (75 k-points) on 16 vCPUs (AMD EPYC).", "r²SCAN single point with band energies, 3 runs (58 atoms, 18 k-points): from 8 s (bands at 15 k-points) to 20 s (bands at 37 k-points) on 16 vCPUs, summing to 45 s.", "r²SCAN+SOC single point with band energies (58 atoms, 18 k-points, with a search for the band edges over many further k-points): 36 s on 16 vCPUs (Intel Xeon).", "Together these used 42 vCPU-minutes.", "Of these, the runs added for a study of the band edges with spin–orbit coupling (methods run: r²SCAN, r²SCAN+SOC) used 27 vCPU-minutes.", "A calculation may also rest on runs that weren't added for it."]}}